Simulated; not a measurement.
{"formula": "Sr2Pt4Ge3Si", "space_group": "P-4m2", "property": "optical response and colour of a metal", "method": {"name": "r²SCAN", "program": "dft", "known_error": "In our tests on 21 metals, its reflectance near 633 nm missed the measured one by 4 percentage points in the median, but by 19 to 28 in copper, TiN and AuAl₂, and in an earlier test by 38 in VN."}, "notes": ["The spectrum is that of independent particles, without local fields or spin–orbit coupling. The free electrons' damping isn't calculated, but taken as 0.1 eV. The transitions between bands are smeared by 0.1 eV, and their lifetimes, which would smooth peaks and dips, are left out.", "A reflectance is a flat surface's at normal incidence, and the colour is that of its mirror reflection in daylight. They and ε are means over polarisations. The film is free-standing and has that mean ε, and the sunlight is AM1.5G. The sphere is far smaller than the wavelength, and a value for a range is a mean over photon energy.", "The lowest plasmon is taken as the first energy at which ε₁ rises through zero with an ε₂ under 2, or under 5 if that zero is sharp. The strongest peak of energy loss can lie far higher. Over 8 eV ε₁ often grazes zero, so the plasmon can be many eV wide, and another zero could have counted. Its energy hasn't been tested against measurement."], "structure": {"cell": {"a": 4.382, "c": 10.086}, "sites": [["Sr", "2g", 0, 0.5, 0.2546], ["Pt", "1a", 0, 0, 0], ["Pt", "1b", 0.5, 0.5, 0], ["Pt", "2g", 0, 0.5, 0.6176], ["Ge", "1c", 0.5, 0.5, 0.5], ["Ge", "2g", 0, 0.5, 0.8716], ["Si", "1d", 0, 0, 0.5]], "relaxed_in": "r²SCAN", "starting_structure": "a calculated one from the Alexandria database"}, "values": {"unscreened_plasma_energy_of_free_electrons_eV": 4.9, "least_unscreened_plasma_energy_over_polarisations_eV": 2.78, "polarisation_of_plasmon_and_onset": "across c", "lowest_plasmon_eV": 13.07, "interband_onset_eV": null, "reflectance_percent": {"450 nm": 44, "550 nm": 60, "633 nm": 68, "650 nm": 68}, "permittivity_at_633_nm": {"ε1": -12, "ε2": 13}, "interband_ε2": {"0.5 eV": 43, "0.75 eV": 44, "1 eV": 41, "1.25 eV": 26, "1.5 eV": 24, "2 eV": 12, "3 eV": 7.1, "5 eV": 5.8}, "plasmonic_quality_−ε1/ε2_at_633_nm": 0.89, "colour_CIELAB": {"L*": 82, "a*": 2, "b*": 15, "C*": 15}, "sunlight_absorbed_by_an_opaque_piece_percent": 36, "daylight_through_a_10_nm_film_percent": 40, "width_of_hyperbolic_range_eV": 0.0, "absorption_of_a_small_sphere_in_water_um2_per_um3": {"400 to 700 nm": 30, "700 to 1350 nm": 4.9}, "mean_interband_ε2_from_800_to_2500_nm": 35}, "ground_state": {"method": "r²SCAN", "program": "dft", "energy_above_hull_meV_per_atom": 21, "magnetic_order": "none"}, "notes_on_the_results": {"notes": ["The free electrons' plasma energy is 4.90 eV (5.7 across c and 2.8 along c). The plasmon is given for light polarised across c, where the crystal conducts best. That polarisation's ε₁ first rises through zero at 3.57 eV, but with an ε₂ of 6.7 that is too damped to count as a plasmon. The lowest zero that is sharp, or has little loss, is the plasmon at 13.07 eV.", "Up to 8 eV, the mean ε₂ of the transitions between bands has a local peak of 7.2 at 6.3 eV. For light polarised across c, the ε₂ of the transitions between bands is already over 1 at 0.3 eV, the lowest energy that is looked at, so no onset is given. A clear window, in which it stays under 1 just above the plasmon, is looked for only where the plasmon lies under 5 eV.", "At 633 nm, depending on the polarisation, it reflects 67% across c and 72% along c, a contrast of 5 points.", "The absorption of a small sphere of it in water has no strong, clear peak between 0.5 and 5 eV. The sphere's plasmon needs ε₁ near −3.5 and a small ε₂.", "From 6.11 eV to 6.78 eV, ε₁ is negative for one polarisation and positive for another, and that is the widest of several such stretches. But to count as hyperbolic it has to be larger in size than ε₂ in both, and no such range is 0.05 eV wide. Within that stretch it comes nearest at 6.44 eV, where ε is 1.4 + 7.5i across c and −1.2 + 6.4i along c."]}, "run_times": {"this_property": ["r²SCAN single point with independent-particle optics (10 atoms, 294 k-points, 147-point k-mesh for the optics, 160 bands, k·p interpolation between the k-points): 2.4 min on 4 vCPUs (AMD EPYC)."]}}